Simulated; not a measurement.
{"formula": "Pb2B2O5", "space_group": "P1", "property": "point defect", "of": {"defect": "Si on B's site", "site": ["B", "1a", 0.2023, 0.3453, 0.0069]}, "method": {"name": "r²SCAN supercell at one k-point, searched from several starting structures in PBEsol, corrected for its size, and set against HSE06's band edges", "program": "VASP 6.6.1, with our DFT code for the band edges and the permittivity, and pydefect 0.10.1 for the correction"}, "notes": ["Only the nearest neighbours are listed, so longer bonds may be left out. In such a compound of Pb, HSE06's gap may be too wide as well as too narrow, and the levels' depths err with it. The edges' error also passes into the formation energies of charged states, and of those with a shallow or localised carrier.", "The remaining notes are on the crystal's structure and ground state.", "The gap in r²SCAN is typically 20 to 30% too narrow, by our tests.", "With spin–orbit coupling a gap in r²SCAN is usually too narrow, so it needn't be nearer the real one than the gap without."], "caution": "Some of these results are doubtful; see the notes after them.", "structure": {"cell": {"a": 6.999, "b": 7.243, "c": 7.843, "alpha": 76.39, "beta": 76.63, "gamma": 73.66}, "sites": [["Pb", "1a", 0, 0, 0], ["Pb", "1a", 0.0168, 0.0841, 0.4871], ["Pb", "1a", 0.1926, 0.5564, 0.328], ["Pb", "1a", 0.566, 0.9541, 0.8559], ["Pb", "1a", 0.6642, 0.4707, 0.6621], ["Pb", "1a", 0.7514, 0.4872, 0.1711], ["B", "1a", 0.0431, 0.6396, 0.7983], ["B", "1a", 0.1895, 0.3099, 0.6991], ["B", "1a", 0.2023, 0.3453, 0.0069], ["B", "1a", 0.4906, 0.8596, 0.3942], ["B", "1a", 0.5234, 0.1634, 0.1583], ["B", "1a", 0.53, 0.1572, 0.4825], ["O", "1a", 0.0334, 0.2586, 0.0983], ["O", "1a", 0.0455, 0.1889, 0.7305], ["O", "1a", 0.0782, 0.5215, 0.6735], ["O", "1a", 0.117, 0.562, 0.9557], ["O", "1a", 0.305, 0.266, 0.8427], ["O", "1a", 0.3255, 0.2877, 0.5236], ["O", "1a", 0.3445, 0.3235, 0.1262], ["O", "1a", 0.4699, 0.9702, 0.2272], ["O", "1a", 0.4866, 0.6675, 0.4335], ["O", "1a", 0.5153, 0.9504, 0.5223], ["O", "1a", 0.614, 0.2102, 0.2933], ["O", "1a", 0.6627, 0.1712, 0.5965], ["O", "1a", 0.6709, 0.1463, 0.9938], ["O", "1a", 0.9023, 0.4318, 0.407], ["O", "1a", 0.9314, 0.8271, 0.7695]], "relaxed_in": "r²SCAN", "starting_structure": "a calculated one from the Materials Project"}, "values": {"host_band_gap_eV": 3.76, "stable_charges": [1, 0], "further_charges_may_be_stable": true, "transition_levels": [{"charges": "+1/0", "above_valence_band_eV": null, "below_conduction_band_eV": null}], "formation_energy_with_fermi_level_at_valence_band_top_eV": {"+1": -1.82, "0": null}, "formation_energy_with_fermi_level_in_mid_gap_eV": 0.07, "growth_for_these_energies": {"favours_the_defect": "most", "chemical_potentials_from_elements_at_0_K_eV": {"Si": -3.89, "B": -2.62}, "in_equilibrium_with": ["elemental Pb", "solid Pb₆B₁₀O₂₁ from the Materials Project", "solid PbSiO₃ from the Materials Project"]}, "unpaired_electrons": {"+1": 0, "0": 1}}, "ground_state": {"method": "r²SCAN", "program": "our DFT code", "energy_above_hull_meV_per_atom": 0, "magnetic_order": "none"}, "notes_on_the_results": {"notes": ["Charges from +1 to −1 were calculated, in a supercell of 108 atoms whose images lie 11.7 Å apart. There, at one mean-value k-point, away from Γ, VASP relaxed twelve defect structures with PBEsol, and then, with r²SCAN, the best at each charge that the defect held. A relaxation stops, often at its first step in the second functional, once it is predicted to gain under 4 meV more in the first or 8 meV in the second, and that gain is counted. One that runs out of steps may have up to 50 meV left. The size correction (after Kumagai and Oba) uses a static permittivity of 10.8 to 16.0 by axis. Of three sites it is on the one that is lowest at a charge of +1, by 0.34 and 1.92 eV in PBEsol. Its other charges were started only there, and on another site its levels may differ. Of the six sites that B has, only three were calculated.", "Aligned by the mean electrostatic potential, HSE06's valence-band top lies 0.48 eV below r²SCAN's, and its conduction-band bottom 0.19 eV above r²SCAN's, whose gap is 3.09 eV with the supercell's settings. These values leave out spin–orbit coupling, which narrows the ground state's gap by 0.14 eV. Unless it is said below, a deep level stays put while those edges move, so its depth changes by that edge's shift.", "It isn't known whether the defect can turn negative.", "At a charge of +1, it has 4 O at 1.60 to 1.64 Å, where B had 4 O at 1.46 to 1.51 Å. At a charge of 0 the defect has the localised electron. It is shared by two Pb, which close from 4.26 to 3.99 Å and hold 29% and 12% of its orbital.", "The following capture's numbers are only for information, and aren't settled, since the energy of one of its two charges isn't. At a charge of 0 the defect can capture a hole from the valence-band top, which frees 3.27 eV. The atoms then move, by 4.9 amu^½ Å in mass-weighted distance, and give 0.70 eV to phonons, so the emission peaks at 2.57 eV. Of that relaxation, 0.26 eV is the correction for the cell's size, mostly for the ions' polarisation beyond it. The motion and its forces are only those within the cell. By the forces that set off that motion, the phonons' mean energy is 44 meV, and so the Huang–Rhys factor is 16. That makes the band 0.41 eV wide at half its height in the cold, and 0.50 eV at 300 K. The two states' parabolas cross 2.4 eV up, which is the classical barrier to capture without light. Any error in HSE06's gap passes into these energies.", "At a charge of −1 the extra electrons spread widely from each of the search's usual starting structures that settled in PBEsol, whose conduction band lies too low. So four distorted starting structures were relaxed again at a k-point where that band lies 0.21 eV higher. The lowest structure that kept those electrons localised gave no such state back at the usual k-point, with its atoms held. A DX centre isn't ruled out.", "At a charge of 0 the electron is loosely trapped. In our tests such ones came out up to 1.1 eV deeper than in HSE06, so that charge's energy and levels aren't settled.", "These numbers aren't settled, and are only for information. With the Fermi level at the valence-band top, the formation energy came out at 1.45 eV at a charge of 0. A localised carrier's energy is from an orbital of the distorted cell without it, and moves with its band edge from r²SCAN to HSE06. Counted from the valence-band top, the runs put the level (+1/0) at 3.27 eV.", "O₂ is taken as no richer than at 1000 K and 1 bar, and all else is at 0 K. With the Fermi level less than 1.82 eV above the valence-band top its energy is below zero, so it would form until it had pushed the Fermi level back."], "on_the_method": {"known_error": "Twenty donors' levels were 0.15 eV from measured ones on average, but the seven deeper than 0.1 eV were 0.4 off and the worst 1.4; formation energies were 0.5 eV off for Schottky and Frenkel pairs, nearly all in halides, and a like calculation of neutral oxygen vacancies was 0.8 eV off."}}, "run_times": {"this_property": ["Our DFT code, r²SCAN single point (27 atoms, 36 k-points): 12 s on 16 vCPUs (AMD EPYC).", "Our DFT code, HSE06 single point with band energies (27 atoms, 18 k-points, bands at 4 k-points): 3.3 min on 16 vCPUs (AMD EPYC).", "Our DFT code, r²SCAN single point with band energies (27 atoms, 60 k-points, bands at 4 k-points): 17 s on 16 vCPUs (AMD EPYC).", "Our DFT code, r²SCAN DFPT Γ-point phonons, permittivity and Born charges with their ground state (27 atoms, 36 k-points, further k-points of its own for the field's response): 1.8 min on 16 vCPUs (AMD EPYC).", "pydefect, finite-size charge corrections, 18 runs: 2 to 8 s each on 4 vCPUs (AMD EPYC), summing to 56 s.", "Its runs, timed or not, include those on the perfect crystal, and any on an element, but not those behind its hull of competing phases."]}}